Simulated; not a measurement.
{"formula": "V3Sn", "space_group": "Pm-3n", "property": "lattice thermal conductivity", "of": {"temperature_K": 600}, "method": {"name": "the phonons' Boltzmann equation with three-phonon, four-phonon and isotope scattering but none by electrons or spins, and wave-like tunnelling between branches, on forces from r²SCAN", "program": "The DFT code, phono3py 4.13 and FourPhonon 1.3, with our own scripts for the force constants", "known_error": "In our test on six metals, against the lattice's part in published calculations that have the electrons' scattering, three came within 15% and three were about 2 to 4 times too high, and four carbides and nitrides that we checked for their high values were 4 to 9 times too high."}, "notes": ["The conductivity is a mean over directions, for the perfect lattice as it is at 0 K, whether or not that survives to this temperature.", "The force constants were fitted to the forces in 62 randomly displaced supercells, without the long-range forces of Born charges, which need a gap.", "In r²SCAN the crystal has no gap, or one of under 0.1 eV. Heat that electrons carry, which is most of a good metal's, is left out, and so is their scattering of phonons. In our test, InAs, InSb and black phosphorus, whose calculated gaps are under 0.1 eV, came within 13% of their measured conductivities. Cu, TiC and θ-TaN came within 15% of the lattice's part in published calculations that have that scattering, but W was 4 times as high. Al was about 2 to 3.5 times as high as published even without it.", "The strongest bonds set the cubic forces' share, which says little of a loosely held atom.", "The carriers' medians are weighted by the heat that each mode carries, and that of the free path needn't be the product of the other two. These medians follow whichever modes still carry the heat, so more scattering can raise them.", "Branches are counted from the lowest at each wavevector.", "The phonons' mesh has 1,331 wavevectors, and a listed mode's share of the heat is that of all its equivalent wavevectors together. The modes nearest Γ also stand for the longer waves that the mesh misses, so their shares, and those of the lowest frequencies, depend on the mesh.", "Tunnelling between branches is in the conductivity, and is left out of the shares of the heat and of the medians. Tunnelling isn't calculated again for any figure in grains, with one isotope or without four-phonon scattering.", "The grains' walls are taken to scatter every phonon.", "The heat capacity and the diffusivity too are the vibrations' alone.", "The supercells' electrons are smeared by 0.2 eV, which weakens any anomaly that comes from the Fermi surface.", "Wavevectors q are in the reciprocal axes of the conventional cell.", "The values leave out spin–orbit coupling.", "The remaining notes are on the crystal's structure and ground state.", "r²SCAN can give a metal moments that are too large, or that the real one lacks, and can choose the wrong order.", "r²SCAN's large moments on V made several metals' volumes over 5% too large in our tests."], "caution": "The crystal's structure or ground state is in some doubt; see the notes after the results.", "values": {"conductivity_W_per_m_K": 12, "isotopically_pure_conductivity_W_per_m_K": 12, "conductivity_in_100_nm_grains_W_per_m_K": 8.1, "lattice_thermal_diffusivity_mm2_per_s": 4.6, "isochoric_heat_capacity_MJ_per_m3_K": 2.56, "heat_carriers": {"median_free_path_nm": 32, "median_speed_km_per_s": 2.7, "median_lifetime_ps": 11, "percent_of_heat_capacity_that_carries_half_the_heat": 2.4}, "frequency_below_which_heat_is_carried_cm-1": {"50%": 78, "90%": 200}, "percent_of_heat_by_frequency_cm-1": {"0 to 25": 7, "25 to 50": 19, "50 to 75": 24, "75 to 100": 15, "100 to 125": 10, "125 to 150": 6, "150 to 175": 2, "175 to 200": 7, "200 to 225": 6, "over 225": 4}, "percent_of_heat_by_branch": {"1": 24, "2": 21, "3": 23, "4": 5, "5": 5, "6": 3, "7 to 24": 19}, "modes_that_carry_the_most_heat": [{"branch": 3, "at": "q = (1/11, 1/11, 0)", "equivalent_wavevectors": 12, "frequency_cm-1": 44, "speed_km_per_s": 5.0, "lifetime_ps": 53, "percent_of_heat": 5.4}, {"branch": 3, "at": "q = (1/11, 1/11, 1/11)", "equivalent_wavevectors": 8, "frequency_cm-1": 53, "speed_km_per_s": 4.8, "lifetime_ps": 53, "percent_of_heat": 3.1}, {"branch": 3, "at": "q = (1/11, 0, 0)", "equivalent_wavevectors": 6, "frequency_cm-1": 34, "speed_km_per_s": 5.6, "lifetime_ps": 35, "percent_of_heat": 2.6}, {"branch": 1, "at": "q = (1/11, 0, 0)", "equivalent_wavevectors": 6, "frequency_cm-1": 17, "speed_km_per_s": 2.7, "lifetime_ps": 130, "percent_of_heat": 2.4}, {"branch": 2, "at": "q = (1/11, 0, 0)", "equivalent_wavevectors": 6, "frequency_cm-1": 17, "speed_km_per_s": 2.7, "lifetime_ps": 130, "percent_of_heat": 2.4}, {"branch": 3, "at": "q = (2/11, 1/11, 0)", "equivalent_wavevectors": 24, "frequency_cm-1": 71, "speed_km_per_s": 4.9, "lifetime_ps": 15, "percent_of_heat": 2.3}, {"branch": 3, "at": "q = (2/11, 1/11, 1/11)", "equivalent_wavevectors": 24, "frequency_cm-1": 75, "speed_km_per_s": 4.6, "lifetime_ps": 17, "percent_of_heat": 2.3}, {"branch": 1, "at": "q = (1/11, 1/11, 0)", "equivalent_wavevectors": 12, "frequency_cm-1": 24, "speed_km_per_s": 2.8, "lifetime_ps": 69, "percent_of_heat": 2.2}], "heat_capacity_weighted_anharmonic_linewidth_percent_of_frequency": 0.64, "cubic_forces_at_classical_thermal_displacements_percent_of_harmonic": 20, "four_phonon_percent_of_heat_carrying_phonons_scattering": 7, "tunnelling_percent_of_conductivity": 4}, "structure": {"cell": {"a": 5.027}, "sites": [["V", "6c", 0.25, 0, 0.5], ["Sn", "2a", 0, 0, 0]], "relaxed_in": "r²SCAN", "starting_structure": "a measured one from the Crystallography Open Database"}, "ground_state": {"method": "r²SCAN", "program": "dft", "energy_above_hull_meV_per_atom": 0, "magnetic_order": "antiferromagnetic"}, "notes_on_the_results": {"notes": ["The forces are those of its antiferromagnetic order at 0 K. Its spins then have less symmetry than the crystal, so the fit averages the force constants over their domains, and misses the harmonic forces by 6.8%. Heat that the spins carry is left out, and so is their scattering of phonons.", "The conductivity would be 10% higher without four-phonon scattering, and 2% lower in the relaxation-time approximation.", "Our own correction for the longest sound waves, which phono3py's mesh samples poorly, gives 7% of the conductivity.", "A separate calculation of its harmonic spectrum, by frozen waves, found no imaginary mode at its own wavevectors.", "The remaining notes are on the crystal's structure and ground state.", "In its magnetic order, a distortion strains the crystal by up to 0.3% and shifts atoms by up to 0.04 Å, which is averaged out in the structure that is given.", "Spin–orbit coupling takes the ground state's density of states at the Fermi level from 0.18 to 0.30 per eV per atom."]}, "run_times": {"this_property": ["Drawing of randomly displaced supercells: 1 s on 4 vCPUs (AMD EPYC).", "r²SCAN single point, 64 runs (spin-polarised): from 58 s (24 atoms, 48 k-points) to 15 min (40 atoms, 60 k-points) on 16 vCPUs, summing to 4.8 h.", "r²SCAN single point, 2 runs (40 atoms, spin-polarised): 24 min (36 k-points) and 27 min (40 k-points) on 32 vCPUs (Intel Xeon).", "phono3py and FourPhonon, phonon Boltzmann transport with three-phonon scattering and randomly sampled four-phonon processes, after a fit of force constants to given forces (8 atoms, 1,331 three-phonon q-points): 83 s on 16 vCPUs (AMD EPYC).", "Together these used 104 vCPU-hours."]}}